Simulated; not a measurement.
{"formula": "Th3B2C3", "space_group": "P2/m", "property": "electric field gradients and quadrupole couplings", "method": {"name": "r²SCAN", "program": "dft", "known_error": "In our tests on 74 crystals, 83 quadrupole couplings of various elements lay typically 10% from the measured ones, and within 25% four times in five, though small ones can be far off."}, "notes": ["The gradients are for atoms at rest. Vzz is the tensor's principal value of largest size. A coupling is the size of eQVzz/h, for the isotope's tabulated quadrupole moment Q (Stone, IAEA, INDC(NDS)-0833, 2021). A site's number counts its element's sites in the structure's order.", "Spin–orbit coupling is left out, which can move the gradients at and beside Th. In our tests it moved some heavy elements' by next to nothing, and Bi's in Bi₂Se₃ by over half.", "We haven't compared a gradient at Th1 and Th2 with measurement, so the known error doesn't cover it."], "values": {"sites": {"Th1": {"Vzz_1e21_V_per_m2": -24.4, "asymmetry": 0.08, "isotope": "229Th", "quadrupole_coupling_size_MHz": 1838, "highest_NQR_line_MHz": 551}, "Th2": {"Vzz_1e21_V_per_m2": 15.1, "asymmetry": 0.34, "isotope": "229Th", "quadrupole_coupling_size_MHz": 1132, "highest_NQR_line_MHz": 332}, "B": {"Vzz_1e21_V_per_m2": -2.2, "asymmetry": 0.23, "Vzz_axis": "towards a neighbouring C", "isotope": "11B", "quadrupole_coupling_size_MHz": 2.16, "highest_NQR_line_MHz": 1.09}, "C1": {"Vzz_1e21_V_per_m2": 0.87, "asymmetry": 0.43}, "C2": {"Vzz_1e21_V_per_m2": -1.66, "asymmetry": 0.07}}}, "structure": {"cell": {"a": 3.745, "b": 3.795, "c": 9.248, "beta": 99.74}, "sites": [["Th", "1a", 0, 0, 0], ["Th", "2n", 0.3804, 0.5, 0.6983], ["B", "2m", 0.1375, 0, 0.4396], ["C", "1e", 0.5, 0.5, 0], ["C", "2m", 0.1146, 0, 0.2757]], "relaxed_in": "r²SCAN", "starting_structure": "a calculated one from the Materials Project"}, "ground_state": {"method": "r²SCAN", "program": "dft", "energy_above_hull_meV_per_atom": 4, "magnetic_order": "none"}, "notes_on_the_results": {"notes": ["By Löwdin's projections, B's p orbital along the axis of Vzz holds 0.91 electrons, and the two across it 0.78 each on average. These counts move charge from anions to cations, so they compare only between sites with like neighbours, and to about 0.03 electron. In our tests an imbalance of under 0.2 electron followed the gradient poorly.", "At Th1, Th2, C1 and C2, a coarser mesh of k-points may change the gradient by up to a quarter, or by 0.04 × 10²¹ V/m² where it is small."]}, "run_times": {"this_property": ["r²SCAN single point with electric field gradients, 2 runs (8 atoms): 16 s (1,440 k-points) and 25 s (3,094 k-points) on 16 vCPUs (AMD EPYC).", "r²SCAN single point (8 atoms, 704 k-points): 8 s on 16 vCPUs (AMD EPYC).", "Together these used 13 vCPU-minutes."]}}